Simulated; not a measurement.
{"material": "amorphous Si₅₅Al₄₅ oxynitride with 42% N", "family": "silicate glasses and oxynitrides", "design": {"base": "Si", "second": "Al", "second_percent": 45, "third": null, "third_percent": 0, "fourth": null, "fourth_percent": 0, "nitrogen": 42}, "nominal_atomic_percent": {"Al": 18.24, "N": 24.97, "O": 34.49, "Si": 22.29}, "method": "One cell of this glass, which learned potentials quenched from the melt and DFT then relaxed. One cell's values scatter about the glass's. Springs kept the hot anions from pairing. So fast a quench leaves more disorder than a real glass has, and the composition may really crystallise or unmix. VASP then calculated the cells in r²SCAN+rVV10 at one k-point, without spin. A cell counts as relaxed if no force is over 0.15 eV/Å. A learned potential proposes how the ions follow a strain or a field, and directions in which it slides are pinned. That can leave one cell's modulus a fifth too high. The moduli are Voigt's averages, an upper bound. Neighbours are counted within 1.32 times the cation's usual distance to its three nearest anions, and their means are over the cations. The mean bond length averages each kind of bond's median. The formation energy is from the elements' crystals and molecules, whose runs had their own cutoff and k-meshes, with no correction. The electrons' responses are plain r²SCAN's. The spectrum is of independent electrons on a finer mesh, with the empty bands raised by HSE06's shift. Tauc's line is fitted where α is 30,000 to 200,000 per cm, and no gap is given where it ends well below the cells' lowest transitions. The index is at 633 nm, from ε∞ in a finite field, with that spectrum's dispersion.", "check_against_measurements": {"summary": "Against measurements on dense films and bulk glasses of oxides and oxynitrides, this method's mean error, and its root-mean-square error in a change, were: density 1% low and 5% (45 cases); Young's modulus 18% low and 21% (29 cases); index 1% high and 3% (34 cases); dielectric constant κ 3% low and 37% (76 cases); Tauc gap 13% low and 23% (31 cases, and 1 with no value). Over amorphous materials of all sorts, they were 1% high and 2% for 50 bond lengths, and 1% high and 13% for 53 coordination numbers. No formation energy or thermal conductivity was compared.", "properties": {"density": {"bar": "met", "least_change_taken_as_resolved": "12%"}, "Young's modulus": {"bar": "missed, with an error in a change of 21% (23% among films), against a bar of 11% and 64% for predicting no change", "least_change_taken_as_resolved": "26%"}, "refractive index": {"bar": "missed, with an error in a change of 4.1% among films, against a bar of 3.5% and 19% for predicting no change", "least_change_taken_as_resolved": "7%"}, "dielectric constant κ": {"bar": "missed, with an error in a change of 37% (45% among films), against a bar of 15% and 90% for predicting no change", "least_change_taken_as_resolved": "45%"}, "Tauc gap": {"bar": "missed, with an error in a change of 23%, against a bar of 9% and 39% for predicting no change", "least_change_taken_as_resolved": "26%"}, "mean bond length": {"bar": "missed, with an error in a change of 2.7% among films, against a bar of 2% and 22% for predicting no change", "least_change_taken_as_resolved": "4%"}, "mean coordination number": {"bar": "missed, with an error in a change of 13% (15% among films), against a bar of 10% and 69% for predicting no change", "least_change_taken_as_resolved": "17%"}}}, "atoms_in_the_cell": {"Al": 19, "N": 25, "O": 35, "Si": 22}, "density_g_per_cm3": 2.74, "youngs_modulus_gpa": 153.155, "mean_coordination": 4.049, "mean_bond_length_angstrom": 1.759, "formation_energy_ev_per_atom": -2.196, "static_dielectric_constant": 6.277, "refractive_index": 1.742, "tauc_gap_ev": 5.259, "bulk_modulus_gpa": 109.092, "shear_modulus_gpa": 60.487, "electronic_dielectric_constant": 2.973, "hse06_gap_between_levels_at_gamma_ev": 4.714, "failures": [], "structure_from_the_learned_potential": {"cubic_cell_side_angstrom": 10.748, "positions_angstrom": {"Al": [[4.324, 4.392, 10.621], [1.752, 6.897, 3.337], [2.505, 4.437, 8.688], [0.366, 6.668, 0.576], [8.265, 10.144, 0.111], [7.708, 4.465, 7.032], [10.706, 0.755, 9.337], [7.667, 10.033, 5.521], [7.155, 2.221, 10.522], [3.704, 7.625, 9.396], [8.592, 9.065, 2.972], [0.619, 7.741, 6.217], [5.368, 8.145, 6.525], [5.001, 0.234, 6.232], [9.634, 0.662, 3.591], [2.451, 10.124, 0.126], [8.9, 8.406, 7.231], [6.119, 3.986, 1.707], [6.702, 0.647, 2.492]], "N": [[1.189, 9.761, 6.128], [4.109, 9.422, 6.045], [5.154, 10.32, 2.174], [6.687, 0.033, 6.771], [5.899, 4.426, 7.678], [4.79, 6.381, 6.236], [3.873, 5.689, 9.213], [10.298, 4.031, 1.852], [5.755, 7.485, 1.662], [9.189, 9.12, 1.257], [5.4, 7.659, 8.413], [9.009, 5.416, 8.023], [9.483, 6.025, 0.1], [5.025, 3.75, 5.081], [10.199, 1.323, 5.167], [7.414, 5.463, 5.467], [4.515, 4.897, 1.613], [8.575, 3.196, 0.275], [8.073, 2.612, 6.856], [0.461, 2.015, 10.557], [7.854, 10.616, 3.733], [8.041, 7.447, 3.519], [7.235, 8.259, 6.067], [7.506, 5.142, 1.945], [3.827, 8.851, 0.034]], "O": [[2.441, 8.08, 8.28], [10.417, 3.773, 6.479], [1.968, 3.071, 1.738], [9.754, 1.368, 2.056], [7.301, 0.748, 0.843], [10.605, 8.314, 7.878], [3.703, 1.904, 3.035], [0.804, 6.095, 6.717], [8.252, 7.93, 8.87], [3.006, 1.001, 0.309], [1.901, 7.813, 4.871], [10.314, 9.698, 3.446], [9.206, 10.72, 9.567], [6.604, 9.093, 10.567], [5.162, 1.899, 7.058], [2.941, 3.376, 10.086], [1.301, 10.232, 9.337], [1.266, 10.0, 1.381], [5.066, 0.907, 4.56], [6.208, 2.486, 2.845], [0.491, 7.588, 2.206], [1.609, 5.518, 0.88], [9.573, 7.425, 5.768], [0.848, 7.932, 10.299], [5.623, 6.101, 3.637], [7.008, 6.255, 9.928], [9.258, 9.972, 6.413], [3.297, 7.291, 2.703], [2.817, 10.192, 3.853], [10.587, 1.216, 7.547], [1.477, 5.198, 3.459], [0.808, 4.586, 8.762], [6.828, 1.497, 9.041], [5.777, 3.292, 0.107], [3.225, 3.702, 7.268]], "Si": [[2.072, 2.303, 0.308], [4.731, 3.471, 6.823], [8.07, 7.017, 5.171], [10.687, 0.075, 6.235], [4.939, 2.501, 3.938], [5.197, 9.0, 1.017], [5.714, 5.401, 5.176], [10.027, 2.537, 0.973], [9.714, 2.34, 6.458], [6.694, 7.814, 9.488], [4.019, 0.282, 3.215], [6.981, 6.613, 2.549], [1.187, 4.457, 2.054], [4.518, 6.409, 2.282], [6.905, 1.517, 7.478], [5.033, 5.916, 7.894], [1.073, 8.642, 8.901], [2.585, 9.339, 5.265], [0.027, 9.185, 1.9], [8.918, 4.703, 1.067], [8.617, 6.213, 9.444], [10.655, 5.034, 7.508]]}}, "structure_relaxed_by_dft": {"cubic_cell_side_angstrom": 10.734, "positions_angstrom": {"Al": [[4.317, 4.382, 10.613], [1.752, 6.888, 3.335], [2.493, 4.428, 8.684], [0.378, 6.65, 0.572], [8.249, 10.131, 0.106], [7.692, 4.456, 7.017], [10.692, 0.748, 9.326], [7.657, 10.021, 5.516], [7.137, 2.211, 10.506], [3.69, 7.615, 9.384], [8.578, 9.067, 2.966], [0.616, 7.728, 6.206], [5.368, 8.139, 6.518], [4.99, 0.241, 6.229], [9.624, 0.663, 3.584], [2.444, 10.106, 0.123], [8.889, 8.393, 7.221], [6.123, 3.98, 1.701], [6.692, 0.656, 2.489]], "N": [[1.188, 9.74, 6.137], [4.109, 9.412, 6.028], [5.147, 10.311, 2.176], [6.674, 0.018, 6.773], [5.889, 4.424, 7.668], [4.793, 6.38, 6.228], [3.859, 5.682, 9.206], [10.293, 4.028, 1.843], [5.751, 7.484, 1.65], [9.178, 9.108, 1.251], [5.391, 7.645, 8.405], [8.995, 5.413, 8.007], [9.474, 6.024, 0.1], [5.013, 3.752, 5.078], [10.19, 1.326, 5.158], [7.405, 5.449, 5.448], [4.513, 4.891, 1.616], [8.562, 3.191, 0.271], [8.059, 2.605, 6.842], [0.466, 2.01, 10.541], [7.843, 10.611, 3.734], [8.036, 7.449, 3.513], [7.233, 8.241, 6.064], [7.505, 5.137, 1.946], [3.816, 8.842, 0.025]], "O": [[2.447, 8.077, 8.248], [10.411, 3.765, 6.481], [1.964, 3.052, 1.743], [9.757, 1.371, 2.054], [7.294, 0.746, 0.844], [10.588, 8.295, 7.868], [3.687, 1.907, 3.033], [0.819, 6.087, 6.722], [8.239, 7.928, 8.859], [3.015, 0.991, 0.313], [1.894, 7.806, 4.861], [10.298, 9.683, 3.446], [9.187, 10.704, 9.543], [6.598, 9.088, 10.552], [5.151, 1.896, 7.046], [2.938, 3.365, 10.074], [1.298, 10.217, 9.325], [1.261, 9.984, 1.376], [5.052, 0.909, 4.553], [6.202, 2.491, 2.842], [0.489, 7.567, 2.2], [1.62, 5.504, 0.887], [9.569, 7.41, 5.755], [0.864, 7.907, 10.274], [5.617, 6.107, 3.626], [6.996, 6.24, 9.91], [9.248, 9.957, 6.402], [3.293, 7.292, 2.696], [2.79, 10.192, 3.85], [10.573, 1.216, 7.542], [1.492, 5.187, 3.468], [0.796, 4.583, 8.775], [6.804, 1.484, 9.031], [5.768, 3.291, 0.103], [3.213, 3.703, 7.263]], "Si": [[2.074, 2.292, 0.31], [4.721, 3.466, 6.817], [8.065, 7.003, 5.158], [10.675, 0.076, 6.224], [4.926, 2.51, 3.93], [5.179, 8.996, 1.013], [5.704, 5.401, 5.161], [10.018, 2.534, 0.966], [9.703, 2.334, 6.449], [6.678, 7.806, 9.479], [4.001, 0.283, 3.207], [6.984, 6.616, 2.535], [1.194, 4.443, 2.065], [4.515, 6.406, 2.276], [6.898, 1.504, 7.47], [5.018, 5.908, 7.886], [1.076, 8.627, 8.877], [2.58, 9.329, 5.263], [0.024, 9.165, 1.899], [8.91, 4.697, 1.066], [8.608, 6.207, 9.434], [10.644, 5.028, 7.506]]}}, "run_times": ["melt and quench on the learned potential PET-MAD-S 1.6 (with VASP's single points, to correct its pressure), 6 runs (99 to 101 atoms): 5,156 to 11,099 s each on 4 vCPUs (AMD EPYC).", "r²SCAN+rVV10 relaxation in VASP, 6 runs (99 to 101 atoms): 136 to 396 s each on 16 vCPUs (AMD EPYC, Intel Xeon).", "r²SCAN response to a field in VASP, 4 runs (99 to 101 atoms): 322 to 1,270 s each on 16 vCPUs (AMD EPYC, Intel Xeon).", "r²SCAN+rVV10 force constants in VASP, 4 runs (99 to 101 atoms): 338 to 612 s each on 16 vCPUs (AMD EPYC, Intel Xeon).", "r²SCAN+rVV10 elastic constants in VASP, 6 runs (99 to 101 atoms): 487 to 951 s each on 16 vCPUs (AMD EPYC, Intel Xeon).", "HSE06 levels in VASP, 4 runs (99 to 101 atoms): 89 to 156 s each on 16 vCPUs (AMD EPYC).", "r²SCAN optical spectrum in VASP, 4 runs (99 to 101 atoms): 279 to 694 s each on 16 vCPUs (AMD EPYC, Intel Xeon)."]}